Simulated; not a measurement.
{"formula": "TiS3", "space_group": "P2_1/m", "property": "relaxed structure and ground state", "method": {"name": "revPBE", "program": "dft", "in_general": "The crystal is relaxed with density functional theory in a plane-wave PAW code, using revPBE, a GGA functional, with spin. DFT starts from a learned potential's guess (PET-MAD or PET-OMat) where that lies near the starting structure, and from the starting structure too where the guess goes far. A few collinear magnetic orders are tried wherever a moment survives, and the relaxation keeps the starting symmetry unless such an order lowers it. All this is at 0 K, for perfectly ordered crystals, without zero-point energy, spin–orbit coupling, a Hubbard U or long-range dispersion forces."}, "caution": "Some of these results are doubtful; see the notes after them.", "values": {"volume_Å3_per_atom": 24.97, "density_g_per_cm3": 2.4, "formation_energy_eV_per_atom": -0.905, "band_gap_eV": 0.3, "least_direct_gap_eV": 0.3, "magnetic_order": "none"}, "structure": {"cell": {"a": 5.113, "b": 3.444, "c": 11.344, "beta": 90.36}, "sites": [["Ti", "2e", 0.2483, 0.25, 0.3819], ["S", "2e", -0.0458, 0.25, 0.7516], ["S", "2e", 0.5528, 0.25, 0.7516], ["S", "2e", 0.7495, 0.25, 0.4614]], "relaxed_in": "revPBE", "starting_structure": "a measured one from the Crystallography Open Database", "before_relaxation": {"space_group": "P2_1/m", "cell": {"a": 4.948, "b": 3.379, "c": 8.748, "beta": 97.62}, "sites": [["Ti", "2e", 0.2128, 0.25, 0.349], ["S", "2e", 0.0386, 0.25, 0.8236], ["S", "2e", 0.6117, 0.25, 0.827], ["S", "2e", 0.7399, 0.25, 0.4486]]}}, "measured": ["Measured at 293 K: a = 4.948 Å, b = 3.379 Å, c = 8.748 Å and β = 97.62° (Lipatov et al., Nanoscale, 2015; COD 1520546). The relaxed volume is 37.8% larger. In the measured cell, the relaxed fractional coordinates put every atom within 0.71 Å of its measured place."], "notes_on_the_results": {"notes": ["Relaxed TiS₃: space group P2_1/m, which is within 0.1 Å of space group Pmmn, 8 atoms in the primitive cell, 24.97 Å³ per atom, 2.40 g/cm³", "Neighbours: Ti has 8 S (2 at 2.47, 4 at 2.51 and 2 at 2.71 Å). S1 has 1 S at 2.05 Å and 2 Ti at 2.51 Å. S2 has 1 S at 2.05 Å and 2 Ti at 2.51 Å. S3 has 4 Ti (2 at 2.47 and 2 at 2.71 Å). The shortest Ti–Ti distance is 3.44 Å.", "The strongest bonds, judged by their lengths, form layers, and the shortest contact between those is S–S at 5.91 Å.", "DFT ends in this structure from a learned potential's guess, which lay near the starting structure.", "Formation energy: −0.905 eV per atom, from hcp Ti (space group P6_3/mmc) and orthorhombic S₈ (space group Fddd).", "Magnetism: no moments. No lower state came from starting with parallel or opposed spins.", "Band gap (revPBE): 0.30 eV, direct, at the zone-boundary point k = (0, 0, 0.5). The valence bands are as high at Γ, to within 0.01 eV. Here k is in the reciprocal axes of the conventional cell."], "on_the_method": {"caveats": ["Its layers, chains or molecules are all but unbound in this functional, so its volume probably depends on where the relaxation stopped."]}}, "run_times": {"this_calculation": ["revPBE single point, 5 runs (8 atoms): from 3 s (60 k-points, light settings) to 6 s (192 k-points) on 4 vCPUs (AMD EPYC), summing to 22 s.", "revPBE relaxation, 2 runs (8 atoms): 6 s (100 k-points, 4 steps) and 25 s (126 k-points, 17 steps) on 4 vCPUs (AMD EPYC).", "revPBE relaxation (8 atoms, 192 k-points, 4 steps): 6 s on 16 vCPUs (AMD EPYC).", "revPBE single point with band energies, 2 runs (8 atoms, 120 k-points): 4 s (bands at 23 k-points) and 9 s (bands at 187 k-points) on 4 vCPUs (AMD EPYC).", "Together these used 6.0 vCPU-minutes."]}}